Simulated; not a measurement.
{"film": "amorphous In–Ga oxide (In:Ga = 1:1)", "defect": "an oxygen vacancy", "method": "Plane-wave PAW DFT in VASP 6.6.1, with the potentials In_d, Ga_d_GW, Zn, O and H, at 450 eV, in a periodic amorphous cell of about 72 metal atoms, made self-consistent at the one k-point (¼, ¼, ¼). Each run begins with a rough one in PBEsol, which in a charged cell gives a BRMIX warning, as it starts from neutral atoms. Every run is a single point at a structure that r²SCAN relaxed in our DFT code, in a cell that a learned potential had quenched. A defect's structure is a minimum from a search about one site. It needn't be the lowest there, nor its charge the stable one. The cell has one defect for about 100 O, and a uniform background cancels any charge. Its O are matched to the perfect film's by the least movement, which also names any vacant site, and a distance from the defect is from the nearest of that site and its H. The O K edge is the absorption of X-rays by one O's 1s electron, in the dipole approximation, as the mean of three polarisations. The cell is made self-consistent, without spin, with a whole 1s electron or half of one taken from that O and from the cell, in the meta-GGA r²SCAN or LAK. With that density held, the empty levels are found at four special k-points. A line's energy is its level, plus the cost in total energy of the whole hole in the same functional, plus one constant for each method, which puts crystalline ZnO's highest peak at 537.6 eV, the median of seven published spectra, which span 1.1 eV. Lines are Gaussians, 1 eV wide at half height, and there are no vibrations or excitations of a second electron. Everything is for 528 to 548 eV. The edge is where the cross-section first reaches 0.25 Mb, the mean energy is weighted by it, and a peak is a maximum that stands out by 3% of the highest. An initial-state shift is the depth of r²SCAN's 1s level with no hole, less the mean in the perfect cell. For that, the levels of the half of the atoms that lie furthest from the defect are aligned with the perfect cell's. The O is the hydroxyl's, or at a vacancy the one within 4 Å whose level the vacancy changes most, up or down. It's compared with the O at the same site of the perfect film. A film's spectrum would be the mean over all its O. The initial-state shifts aren't corrected for the charged defect's periodic images or background. In, Ga and Zn count as bonded to O within 2.65, 2.35 and 2.5 Å, and to H within 2.45, 2.2 and 2.25, and H to O within 1.3.", "film's_making": "The film is modelled by 8 cubic, periodic and stoichiometric cells of 180 atoms, with no surface and no hydrogen of their own. A learned potential cooled each from a melt, at 10 K/ps from 1,900 to 700 K, at no pressure. r²SCAN relaxed the cells to zero pressure, though a cube keeps a shear stress of about 1 GPa, and aged them: it put a vacancy (neutral, and +2) or a proton at each O, or a hydride beside each metal atom, relaxed, undid that and relaxed again, and kept any form that was over 0.04 eV lower with no O–O or metal–metal bond. A wider search can still find lower ones. A sputtered or ALD film isn't made so, and its structure may differ.", "known_errors": "At three sites in r²SCAN with a whole hole, a 3×3×3 mesh in place of the four k-points changed the cross-section by 1% on average, and moved the edge and peaks by at most 0.1 eV, though a faint peak can come or go. No larger cell was tried, and no second code has repeated a spectrum.", "lab_check": "Six measured peaks of crystalline β-Ga₂O₃, In₂O₃ and Mg(OH)₂ were compared with our nearest ones. On the scale that we had fixed beforehand, from the highest peaks of ZnO and MgO, r²SCAN's with a whole hole were 1.0 eV off on average, or 30% of the peaks' spacing, which misses our bar of 15%. That matched different peaks of MgO, so after seeing the spectra we set the scale here on ZnO alone. On it the miss is 0.5 eV (15%) with a whole hole in either functional, which is no fresh test. Half a hole does as well on the oxides, but gives no separate first peak in the hydroxide. The heights weren't checked, and we found no measured spectrum of a film like these or of a defect.", "series": "O K edges: oxygen vacancies in amorphous In–Ga oxide (In:Ga = 1:1)", "cell": {"name": "cell 8, site 88", "atoms_with_no_defect": "In36 Ga36 O108", "side_Å": 13.16, "film's_density_g/cm³": 6.02}, "charge": "+2", "metals_about_the_vacant_site_in_the_perfect_film": "In3Ga", "atoms_within_4_Å_of_the_defect_or_described_below,_by_their_numbers_in_this_cell,_xyz_in_Å": "the vacant site: 0.00 0.00 0.00; O 165: 0.67 0.34 1.26; In 4: 1.91 -0.15 -0.43; In 6: -1.36 1.20 0.97; O 168: -1.61 -0.96 0.97; O 150: 0.70 -1.56 -1.36; Ga 66: 0.06 -1.27 1.92; In 17: -1.76 -1.24 -1.23; O 124: -2.08 0.96 -1.08; O 173: 2.39 1.92 0.08; O 100: 1.21 -2.51 1.29; O 74: -0.14 2.95 0.83; Ga 57: 0.76 -0.65 -3.11; O 110: -1.08 -0.53 -3.05; O 130: 2.27 0.43 -2.52; Ga 68: 1.18 3.24 -0.51; In 34: 2.16 1.68 2.24; O 125: -1.45 -3.22 -0.52; O 172: 0.09 3.02 -2.03; In 14: 0.60 -3.57 -0.46; O 149: -1.45 1.47 3.09; O 77: -1.00 -1.36 3.42; In 25: -1.30 1.63 -3.23; Ga 54: -2.62 -1.56 2.44; O 164: 3.91 -0.28 -0.38", "O": "atom 165", "is": "the most changed O within 4 Å", "neighbours_(and_how_many_O_each_metal_has)": "Ga at 1.85 Å (4 O), In at 2.15 Å (5 O), In at 2.22 Å (6 O), In at 2.23 Å (5 O)", "from_the_defect_Å": 1.47, "in_the_perfect_film": "Ga at 1.90 Å (5 O), In at 2.13 Å (5 O), In at 2.14 Å (6 O), In at 2.38 Å (7 O)", "moved_from_there_Å": 1.38, "initial-state_shift_in_r²SCAN_eV": 0.63, "of_which_the_change_from_the_perfect_film_eV": 0.75, "absorption_in_the_perfect_film": {"cross-section_in_Mb_at_every_0.5_eV_from_528_eV": {"r²SCAN, whole hole": "0.00 0.00 0.00 0.00 0.00 0.01 0.04 0.12 0.27 0.49 0.81 1.07 1.12 0.95 0.68 0.49 0.43 0.43 0.48 0.67 0.84 0.84 0.81 0.76 0.70 0.64 0.60 0.59 0.59 0.53 0.42 0.38 0.38 0.36 0.35 0.32 0.28 0.24 0.23 0.24 0.28", "r²SCAN, half a hole": "0.00 0.00 0.00 0.00 0.01 0.03 0.08 0.17 0.28 0.48 0.77 1.06 1.15 1.00 0.76 0.58 0.52 0.48 0.55 0.73 0.87 0.95 1.01 1.03 0.92 0.78 0.74 0.75 0.74 0.60 0.51 0.51 0.49 0.47 0.44 0.38 0.31 0.28 0.27 0.29 0.34", "LAK, whole hole": "0.00 0.00 0.00 0.00 0.00 0.01 0.05 0.13 0.28 0.49 0.80 1.04 1.11 0.94 0.66 0.47 0.40 0.39 0.44 0.63 0.82 0.81 0.79 0.72 0.65 0.62 0.60 0.59 0.59 0.53 0.43 0.38 0.37 0.34 0.33 0.31 0.27 0.23 0.22 0.24 0.28"}, "peaks_in_eV_(and_Mb)": {"r²SCAN, whole hole": "533.8 (1.13), 538.1 (0.85)", "r²SCAN, half a hole": "533.9 (1.15), 539.3 (1.03)", "LAK, whole hole": "533.9 (1.11), 538.2 (0.83)"}, "edge_eV": {"r²SCAN, whole hole": 531.94, "r²SCAN, half a hole": 531.89, "LAK, whole hole": 531.9}, "mean_energy_eV": {"r²SCAN, whole hole": 538.55, "r²SCAN, half a hole": 538.81, "LAK, whole hole": 538.53}}, "absorption_with_the_defect": {"cross-section_in_Mb_at_every_0.5_eV_from_528_eV": {"r²SCAN, whole hole": "0.00 0.00 0.00 0.00 0.00 0.00 0.01 0.05 0.22 0.56 0.88 1.15 1.16 0.91 0.67 0.50 0.43 0.49 0.55 0.55 0.60 0.70 0.81 0.84 0.75 0.65 0.55 0.48 0.43 0.43 0.47 0.53 0.56 0.50 0.47 0.43 0.35 0.29 0.27 0.28 0.30", "r²SCAN, half a hole": "0.00 0.00 0.00 0.00 0.00 0.01 0.03 0.11 0.29 0.53 0.86 1.12 1.14 1.01 0.83 0.61 0.51 0.57 0.61 0.60 0.64 0.78 0.96 1.02 0.96 0.83 0.68 0.58 0.54 0.51 0.51 0.59 0.65 0.66 0.63 0.51 0.40 0.35 0.34 0.35 0.33", "LAK, whole hole": "0.00 0.00 0.00 0.00 0.00 0.00 0.02 0.07 0.26 0.60 0.89 1.12 1.09 0.85 0.62 0.47 0.42 0.48 0.52 0.52 0.58 0.66 0.76 0.80 0.71 0.61 0.54 0.48 0.43 0.44 0.47 0.53 0.55 0.49 0.46 0.42 0.34 0.29 0.27 0.28 0.29"}, "peaks_in_eV_(and_Mb)": {"r²SCAN, whole hole": "533.7 (1.20), 539.3 (0.84), 543.9 (0.56)", "r²SCAN, half a hole": "533.7 (1.16), 539.4 (1.02), 544.4 (0.66)", "LAK, whole hole": "533.7 (1.15), 539.3 (0.80), 543.9 (0.55)"}, "edge_eV": {"r²SCAN, whole hole": 532.06, "r²SCAN, half a hole": 531.91, "LAK, whole hole": 531.99}, "mean_energy_eV": {"r²SCAN, whole hole": 538.81, "r²SCAN, half a hole": 539.03, "LAK, whole hole": 538.8}}, "change_from_the_perfect_film_eV": {"edge": {"r²SCAN, whole hole": 0.12, "r²SCAN, half a hole": 0.02, "LAK, whole hole": 0.09}, "mean energy": {"r²SCAN, whole hole": 0.26, "r²SCAN, half a hole": 0.22, "LAK, whole hole": 0.27}}, "run_times": ["r²SCAN ground state, with core levels and field gradients, in VASP, 2 runs (179 to 180 atoms): 702 to 756 s each on 16 vCPUs (AMD EPYC).", "r²SCAN single point with a core hole, and its absorption at that density, in VASP, 2 runs (179 to 180 atoms): 2,380 to 3,357 s each on 16 vCPUs (AMD EPYC).", "r²SCAN single point with half a core hole, and its absorption at that density, in VASP, 2 runs (179 to 180 atoms): 1,924 to 2,522 s each on 16 vCPUs (AMD EPYC).", "LAK single point with a core hole, and its absorption at that density, in VASP, 2 runs (179 to 180 atoms): 2,999 to 3,426 s each on 16 vCPUs (Intel Xeon).", "LAK ground state, with core levels and field gradients, in VASP, 2 runs (179 to 180 atoms): 695 to 697 s each on 16 vCPUs (Intel Xeon)."]}